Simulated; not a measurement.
{"material": "ZrAg on InAlAs₂(001)", "family": "metallic compounds on III–V and II–VI semiconductors", "design": {"semiconductor": "InAlAs2", "face": "(001)", "contact": "ZrAg"}, "name": "ZrAg on InAlAs₂(001)", "semiconductor": "InAlAs2", "semiconductor_face": "(001)", "contact": "ZrAg", "contact_structure": "relaxed from COD 1509569", "contact_space_group": "P4/nmm", "spin": "none, so any magnetic order is left out", "terminating_element": null, "segregated_element": null, "method": "Periodic cells of alternating semiconductor and contact, each with two interfaces and its own orientation of the contact, which takes the strain. The learned potential PET-MAD chose each cell's endings and arrangement. Our DFT code then relaxed all but the semiconductor's middle in r²SCAN (with that build's own PAW datasets, at 480 eV). That build's own runs of the bulk crystals set its energies and levels against tables of the crystals' lattices, energies of formation and HSE06 band edges. Those tables and the comparison with measurements were made beforehand, with older builds of our DFT code. A barrier joins r²SCAN's Fermi level to the bulk's HSE06 band edges through the electrostatic potential in that middle, with spin–orbit coupling in the valence edge. It and the interface energy are means of the cell's two interfaces. The interface energy is against the bulk semiconductor and the strained contact, whose strain energy is the learned potential's, at the chemical potentials given, which are in the middle of any range that is left free, and against the pure element for any added atoms. That with no reservoir has each cell at the potentials that favour it least, of those that the two crystals allow with the difference between the two mixed elements held as given. A relaxation has settled once its forces are under 0.12 eV/Å and the next step promises under 0.03 eV, or once they are under 0.35 eV/Å and two steps have gained under 0.03 eV.", "check_against_measurements": {"summary": "This method failed its comparison with measurements on such contacts. Against 47 published barriers of cleanly laid contacts on III–V crystals, nearly all pure metals and two on an antimony-covered face, it was 0.30 eV off (root mean square), and 0.19 eV too low on average. The difference between two contacts on one crystal was 0.22 eV off, which is worse than the 0.17 eV of predicting none, though the difference between two semiconductors under one metal did beat that. These compounds, the ordered alloys and interface energies are unchecked. So these values are this method's, and aren't known to be a real contact's.", "properties": {}}, "notes": ["arsenic's chemical potential is against its layers as r²SCAN relaxed them, which lie much further apart than in grey arsenic", "every interface is clean and at 0 K; the search lets the outer 3 to 4 Å of each crystal mix, which for a reactive metal can take up most or all of the contact, as that may be only 11 Å thick", "the search is short and can miss the lowest arrangement, and the barriers have no image lowering or band bending", "the k-mesh is shifted to leave out the zone's centre, so states at a band's very edge aren't sampled; a negative barrier means that the Fermi level lies in the band, and its size is rough", "VASP supplied the band edges' small steps from the k-mesh to the true extrema, and the spin–orbit shift", "the two mixed elements' chemical potentials differ as the energies of formation of InAs and AlAs do, or as nearly as the contact allows", "InAlAs₂ is an ordered crystal, which stands for the alloy with equal parts"], "caution": "Some of these results are doubtful; see the notes after them.", "electron_barrier_eV": 0.35, "hole_barrier_eV": 1.01, "hse06_band_gap_eV": 1.36, "interface_energy_J_per_m2": null, "interface_energy_with_no_reservoir_J_per_m2": null, "values_are": "means over the cells", "cells_without_a_result": 0, "barrier_standard_error_eV": 0.1, "barrier_standard_error_is": "from the 0.14 eV by which such a contact's cells usually scatter", "chemical_potentials_against_the_elements_eV": {"In": -0.37, "Al": -0.85, "As": -0.37, "Zr": -0.13, "Ag": -0.13}, "cells": [{"contact_face": "(001)", "contact_strains_percent": [6.9, 6.9], "area_angstrom2": 69.1, "formula": "Ag21Al16As37In16Zr31", "electron_barrier_eV": 0.34, "hole_barrier_eV": 1.02, "interface_energy_J_per_m2": null, "k_mesh": [4, 4, 1], "largest_force_eV_per_angstrom": 0.07, "relaxation_settled": true, "thickest_mixed_layer_angstrom": 2.2, "contact_atoms": 52, "contact_atoms_over_3.6_angstrom_from_the_semiconductors": 31, "structure_from_the_learned_potential": {"lattice_angstrom": [[8.311, 0.0, 0.0], [0.0, 8.311, 0.0], [1.292, 1.675, 40.985]], "species": ["Ag", "Ag", "Ag", "Ag", "Ag", "Zr", "Zr", "Zr", "Zr", "Zr", "Zr", "Zr", "Zr", "Zr", "Zr", "As", "As", "As", "As", "Ag", "Zr", "In", "In", "In", "In", "As", "As", "As", "As", "Al", "Al", "Al", "Al", "As", "As", "As", "As", "In", "In", "In", "In", "As", "As", "As", "As", "Al", "Al", "Al", "Al", "As", "As", "As", "As", "In", "In", "In", "In", "As", "As", "As", "As", "Al", "Al", "Al", "Al", "As", "As", "As", "As", "In", "In", "In", "In", "As", "As", "As", "As", "Al", "Al", "Al", "Al", "As", "As", "As", "As", "As", "Zr", "Zr", "Zr", "Zr", "Zr", "Zr", "Zr", "Zr", "Zr", "Zr", "Ag", "Ag", "Ag", "Ag", "Ag", "Ag", "Ag", "Ag", "Ag", "Ag", "Zr", "Zr", "Zr", "Zr", "Zr", "Zr", "Zr", "Zr", "Zr", "Zr", "Ag", "Ag", "Ag", "Ag", "Ag"], "cartesian_positions_angstrom": [[2.453, 3.259, -16.707], [5.781, 4.94, -16.699], [4.115, 8.297, -16.695], [0.761, 6.636, -16.684], [7.417, 1.591, -16.674], [3.294, 5.789, -15.356], [8.25, 4.102, -15.317], [1.596, 0.797, -15.216], [4.927, 2.433, -15.227], [6.608, 7.44, -15.206], [4.093, 8.211, -13.454], [2.371, 3.335, -13.428], [5.816, 4.946, -13.385], [0.831, 6.6, -13.296], [7.438, 1.633, -13.299], [3.371, 5.76, -12.66], [8.273, 4.127, -12.586], [1.664, 0.827, -12.39], [6.577, 7.422, -12.367], [4.76, 2.437, -12.212], [8.298, 8.273, -10.451], [6.623, 2.587, -10.307], [1.832, 5.757, -10.357], [5.953, 5.536, -10.222], [2.428, 2.833, -10.227], [0.316, 2.04, -8.607], [8.077, 6.272, -8.596], [4.423, 2.109, -8.662], [3.946, 6.208, -8.68], [-0.012, 0.0, -7.146], [0.011, 4.158, -7.236], [4.146, 8.317, -7.371], [4.163, 4.16, -7.284], [6.18, 0.004, -5.917], [6.236, 4.155, -5.919], [2.114, -0.001, -5.92], [2.094, 4.156, -5.916], [6.233, 6.233, -4.298], [6.233, 2.078, -4.298], [2.078, 6.233, -4.298], [2.078, 2.078, -4.298], [0.0, 6.233, -2.695], [0.0, 2.078, -2.695], [4.156, 6.233, -2.695], [4.156, 2.078, -2.695], [0.0, 0.0, -1.348], [0.0, 4.156, -1.348], [4.156, 8.311, -1.348], [4.156, 4.156, -1.348], [6.233, 0.0, 0.0], [6.233, 4.156, 0.0], [2.078, 0.0, 0.0], [2.078, 4.156, 0.0], [6.233, 6.233, 1.603], [6.233, 2.078, 1.603], [2.078, 6.233, 1.603], [2.078, 2.078, 1.603], [0.0, 6.233, 3.206], [0.0, 2.078, 3.206], [4.156, 6.233, 3.206], [4.156, 2.078, 3.206], [0.0, 0.0, 4.554], [0.0, 4.156, 4.554], [4.156, 8.311, 4.554], [4.156, 4.156, 4.554], [6.233, -0.008, 5.859], [6.233, 4.15, 5.942], [2.078, -0.01, 5.94], [2.077, 4.151, 5.909], [6.124, 2.014, 7.493], [6.339, 6.284, 7.496], [1.926, 2.089, 7.524], [2.226, 6.206, 7.536], [4.021, 2.278, 9.113], [0.126, 6.002, 9.12], [8.154, 1.835, 9.165], [4.316, 6.447, 9.177], [7.595, 3.965, 10.344], [4.874, 4.302, 10.345], [4.087, 0.278, 10.525], [0.051, 8.005, 10.528], [2.074, 8.278, 12.176], [5.421, 1.563, 12.377], [7.045, 6.677, 12.386], [0.475, 3.296, 12.425], [3.673, 4.945, 12.426], [6.232, 4.122, 13.136], [1.239, 5.79, 13.275], [2.909, 2.45, 13.275], [4.574, 7.406, 13.315], [7.89, 0.832, 13.314], [2.075, 8.279, 15.098], [5.38, 1.621, 15.156], [7.078, 6.622, 15.162], [3.746, 4.92, 15.173], [0.399, 3.325, 15.174], [2.888, 2.442, 16.58], [1.261, 5.806, 16.58], [7.905, 0.813, 16.581], [6.228, 4.123, 16.58], [4.552, 7.435, 16.58], [7.061, 6.624, 18.073], [3.735, 4.944, 18.077], [0.414, 3.303, 18.079], [5.397, 1.63, 18.07], [2.07, 8.281, 18.048], [7.892, 0.801, 19.523], [4.56, 7.447, 19.516], [1.244, 5.787, 19.521], [6.234, 4.121, 19.524], [2.901, 2.452, 19.523], [7.059, 6.621, 21.342], [3.74, 4.945, 21.34], [0.411, 3.288, 21.355], [5.397, 1.637, 21.345], [2.064, 8.284, 21.347], [7.879, 0.797, 22.824], [4.558, 7.453, 22.758], [1.247, 5.785, 22.777], [6.235, 4.134, 22.818], [2.904, 2.463, 22.819]]}, "structure_relaxed_in_r2scan": {"lattice_angstrom": [[8.311, 0.0, 0.0], [0.0, 8.311, 0.0], [1.285, 1.672, 41.022]], "species": ["Ag", "Ag", "Ag", "Ag", "Ag", "Zr", "Zr", "Zr", "Zr", "Zr", "Zr", "Zr", "Zr", "Zr", "Zr", "As", "As", "As", "As", "Ag", "Zr", "In", "In", "In", "In", "As", "As", "As", "As", "Al", "Al", "Al", "Al", "As", "As", "As", "As", "In", "In", "In", "In", "As", "As", "As", "As", "Al", "Al", "Al", "Al", "As", "As", "As", "As", "In", "In", "In", "In", "As", "As", "As", "As", "Al", "Al", "Al", "Al", "As", "As", "As", "As", "In", "In", "In", "In", "As", "As", "As", "As", "Al", "Al", "Al", "Al", "As", "As", "As", "As", "As", "Zr", "Zr", "Zr", "Zr", "Zr", "Zr", "Zr", "Zr", "Zr", "Zr", "Ag", "Ag", "Ag", "Ag", "Ag", "Ag", "Ag", "Ag", "Ag", "Ag", "Zr", "Zr", "Zr", "Zr", "Zr", "Zr", "Zr", "Zr", "Zr", "Zr", "Ag", "Ag", "Ag", "Ag", "Ag"], "cartesian_positions_angstrom": [[2.449, 3.266, -16.707], [5.791, 4.954, -16.72], [4.123, 8.294, -16.705], [0.776, 6.623, -16.684], [7.43, 1.588, -16.696], [3.313, 5.799, -15.373], [8.244, 4.084, -15.352], [1.6, 0.79, -15.244], [4.948, 2.444, -15.285], [6.621, 7.445, -15.236], [4.101, 8.219, -13.43], [2.368, 3.352, -13.465], [5.818, 4.937, -13.435], [0.851, 6.596, -13.263], [7.45, 1.641, -13.3], [3.392, 5.756, -12.664], [8.268, 4.138, -12.622], [1.653, 0.82, -12.407], [6.597, 7.436, -12.391], [4.746, 2.48, -12.23], [8.266, 8.22, -10.462], [6.574, 2.56, -10.28], [1.852, 5.748, -10.356], [5.973, 5.532, -10.245], [2.408, 2.783, -10.255], [0.298, 2.049, -8.61], [8.055, 6.288, -8.553], [4.395, 2.085, -8.637], [3.962, 6.209, -8.673], [-0.026, 0.018, -7.139], [0.016, 4.158, -7.244], [4.146, 8.304, -7.357], [4.166, 4.154, -7.282], [6.174, 0.008, -5.89], [6.244, 4.153, -5.906], [2.104, -0.003, -5.906], [2.092, 4.158, -5.902], [6.233, 6.233, -4.298], [6.233, 2.078, -4.298], [2.078, 6.233, -4.298], [2.078, 2.078, -4.298], [0.0, 6.233, -2.695], [0.0, 2.078, -2.695], [4.156, 6.233, -2.695], [4.156, 2.078, -2.695], [0.0, 0.0, -1.348], [0.0, 4.156, -1.348], [4.156, 8.311, -1.348], [4.156, 4.156, -1.348], [6.233, 0.0, 0.0], [6.233, 4.156, 0.0], [2.078, 0.0, 0.0], [2.078, 4.156, 0.0], [6.233, 6.233, 1.603], [6.233, 2.078, 1.603], [2.078, 6.233, 1.603], [2.078, 2.078, 1.603], [0.0, 6.233, 3.206], [0.0, 2.078, 3.206], [4.156, 6.233, 3.206], [4.156, 2.078, 3.206], [0.0, 0.0, 4.554], [0.0, 4.156, 4.554], [4.156, 8.311, 4.554], [4.156, 4.156, 4.554], [6.233, -0.006, 5.854], [6.233, 4.151, 5.947], [2.078, -0.007, 5.936], [2.078, 4.153, 5.902], [6.13, 2.006, 7.501], [6.336, 6.292, 7.502], [1.929, 2.094, 7.526], [2.224, 6.206, 7.534], [4.027, 2.28, 9.099], [0.124, 6.007, 9.104], [8.165, 1.832, 9.158], [4.303, 6.454, 9.165], [7.598, 3.968, 10.356], [4.871, 4.311, 10.354], [4.058, 0.297, 10.537], [0.087, 7.99, 10.539], [2.076, 8.283, 12.174], [5.417, 1.561, 12.362], [7.049, 6.688, 12.365], [0.462, 3.293, 12.42], [3.69, 4.957, 12.42], [6.232, 4.125, 13.133], [1.247, 5.789, 13.268], [2.906, 2.462, 13.269], [4.593, 7.407, 13.348], [7.872, 0.842, 13.35], [2.077, 8.282, 15.099], [5.374, 1.628, 15.16], [7.088, 6.622, 15.161], [3.755, 4.906, 15.173], [0.399, 3.344, 15.173], [2.878, 2.444, 16.574], [1.275, 5.807, 16.573], [7.905, 0.827, 16.571], [6.233, 4.125, 16.575], [4.556, 7.426, 16.573], [7.064, 6.626, 18.086], [3.735, 4.943, 18.095], [0.42, 3.306, 18.093], [5.395, 1.626, 18.084], [2.073, 8.28, 18.067], [7.894, 0.808, 19.541], [4.563, 7.448, 19.542], [1.248, 5.789, 19.542], [6.235, 4.123, 19.535], [2.903, 2.455, 19.543], [7.061, 6.622, 21.337], [3.744, 4.94, 21.343], [0.414, 3.293, 21.346], [5.399, 1.638, 21.345], [2.066, 8.287, 21.35], [7.885, 0.796, 22.816], [4.56, 7.446, 22.76], [1.25, 5.785, 22.768], [6.235, 4.136, 22.803], [2.906, 2.458, 22.818]]}}, {"contact_face": "(001)", "contact_strains_percent": [-5.5, -5.5], "area_angstrom2": 86.3, "formula": "Ag32Al19As45In20Zr45", "electron_barrier_eV": 0.36, "hole_barrier_eV": 1.0, "interface_energy_J_per_m2": null, "rough_electron_barriers_at_the_semiconductors_upper_and_lower_faces_from_the_field_in_its_middle_eV": [0.3, 0.41], "k_mesh": [4, 4, 1], "largest_force_eV_per_angstrom": 0.084, "relaxation_settled": true, "thickest_mixed_layer_angstrom": 3.8, "contact_atoms": 77, "contact_atoms_over_3.6_angstrom_from_the_semiconductors": 41, "structure_from_the_learned_potential": {"lattice_angstrom": [[4.156, 8.311, 0.0], [-8.311, 4.156, 0.0], [-3.411, 0.191, 41.649]], "species": ["Zr", "Zr", "Zr", "Zr", "Zr", "Zr", "Zr", "Zr", "As", "As", "As", "As", "Zr", "Zr", "Zr", "Zr", "As", "Zr", "Zr", "In", "In", "In", "Zr", "In", "In", "Zr", "As", "As", "As", "As", "As", "Al", "Al", "Al", "Al", "Al", "As", "As", "As", "As", "As", "In", "In", "In", "In", "In", "As", "As", "As", "As", "As", "Al", "Al", "Al", "Al", "Al", "As", "As", "As", "As", "As", "In", "In", "In", "In", "In", "As", "As", "As", "As", "As", "Al", "Al", "Al", "Al", "Al", "As", "As", "As", "As", "As", "In", "In", "In", "In", "In", "As", "As", "As", "Al", "As", "As", "Al", "Zr", "Zr", "Al", "As", "Zr", "Zr", "Zr", "Al", "As", "As", "As", "As", "Zr", "Zr", "Zr", "Zr", "Zr", "Zr", "Zr", "Zr", "Ag", "Ag", "Ag", "Ag", "Ag", "Ag", "Ag", "Ag", "Ag", "Ag", "Ag", "Ag", "Ag", "Ag", "Ag", "Ag", "Zr", "Zr", "Zr", "Zr", "Zr", "Zr", "Zr", "Zr", "Zr", "Zr", "Zr", "Zr", "Zr", "Zr", "Zr", "Zr", "Ag", "Ag", "Ag", "Ag", "Ag", "Ag", "Ag", "Ag", "Ag", "Ag", "Ag", "Ag", "Ag", "Ag", "Ag", "Ag"], "cartesian_positions_angstrom": [[1.464, 5.524, -15.296], [-4.807, 3.5, -15.121], [0.318, 8.726, -14.928], [-3.747, 10.704, -14.812], [-5.799, 6.492, -14.803], [-1.788, 4.53, -14.799], [-0.674, 1.362, -14.606], [-2.772, 7.604, -14.354], [-0.327, 6.445, -13.49], [-5.162, 8.772, -13.364], [-1.549, 9.997, -13.239], [-3.936, 5.21, -13.017], [0.498, 3.748, -12.784], [2.227, 7.316, -12.75], [-2.945, 2.537, -12.687], [-6.604, 4.292, -12.524], [-0.657, 1.265, -11.864], [-3.499, 9.27, -11.361], [-1.816, 6.062, -11.263], [-0.344, 8.591, -11.128], [-6.278, 6.602, -10.475], [1.519, 5.512, -10.482], [-4.122, 4.436, -10.238], [-1.259, 3.441, -10.103], [-2.376, 11.529, -9.689], [2.473, 8.383, -9.676], [-3.766, 7.099, -9.555], [-3.645, 1.93, -8.948], [-0.257, 6.266, -8.684], [-4.43, 10.498, -8.524], [0.231, 2.064, -8.412], [-4.157, 4.175, -7.451], [-4.119, 8.334, -7.379], [0.025, 0.031, -7.011], [-0.022, 4.237, -7.169], [-0.054, 8.355, -7.354], [-6.132, 4.14, -5.879], [-6.175, 8.302, -5.945], [1.993, 8.312, -5.899], [-2.144, 4.158, -5.911], [-2.088, 8.338, -5.966], [-2.078, 10.389, -4.298], [-6.233, 6.233, -4.298], [2.078, 6.233, -4.298], [-2.078, 2.078, -4.298], [-2.078, 6.233, -4.298], [-4.156, 2.078, -2.695], [-4.156, 6.233, -2.695], [-4.156, 10.389, -2.695], [0.0, 2.078, -2.695], [-0.0, 6.233, -2.695], [-4.156, 4.156, -1.348], [-4.156, 8.311, -1.348], [0.0, 0.0, -1.348], [0.0, 4.156, -1.348], [0.0, 8.311, -1.348], [-6.233, 4.156, 0.0], [-6.233, 8.311, 0.0], [2.078, 8.311, 0.0], [-2.078, 4.156, 0.0], [-2.078, 8.311, 0.0], [-2.078, 10.389, 1.603], [-6.233, 6.233, 1.603], [2.078, 6.233, 1.603], [-2.078, 2.078, 1.603], [-2.078, 6.233, 1.603], [-4.156, 2.078, 3.206], [-4.156, 6.233, 3.206], [-4.156, 10.389, 3.206], [0.0, 2.078, 3.206], [-0.0, 6.233, 3.206], [-4.156, 4.156, 4.554], [-4.156, 8.311, 4.554], [0.0, 0.0, 4.554], [0.0, 4.156, 4.554], [0.0, 8.311, 4.554], [-6.232, 4.215, 5.881], [-6.215, 8.25, 5.952], [2.089, 8.262, 5.934], [-2.103, 4.02, 5.931], [-2.088, 8.382, 5.887], [-2.084, 6.212, 7.317], [-2.163, 10.497, 7.486], [2.125, 6.174, 7.558], [-6.06, 6.198, 7.635], [-2.138, 1.939, 7.664], [-0.07, 3.06, 9.105], [-0.028, 6.899, 9.056], [-4.325, 2.144, 9.273], [0.064, 0.538, 9.38], [-4.105, 10.302, 9.3], [-3.604, 6.359, 9.592], [-1.286, 5.114, 10.064], [-1.998, 8.535, 10.289], [-6.175, 6.193, 10.612], [-3.569, 3.968, 10.757], [2.304, 8.664, 10.998], [0.82, 6.548, 11.744], [-3.717, 11.744, 11.81], [-0.926, 2.874, 11.821], [0.214, 9.686, 12.017], [1.729, 3.95, 12.426], [-5.375, 4.423, 12.464], [-1.728, 5.648, 12.591], [-3.049, 9.159, 12.617], [-4.168, 6.792, 13.581], [-3.106, 3.588, 13.898], [2.255, 8.762, 13.846], [-0.942, 7.902, 13.972], [-7.2, 5.809, 14.043], [-5.163, 9.858, 14.138], [-1.935, 10.942, 14.381], [0.033, 4.72, 14.455], [-2.229, 5.852, 15.877], [-1.054, 2.487, 15.904], [-5.991, 7.723, 15.948], [-5.027, 4.884, 15.906], [0.251, 9.814, 15.911], [1.151, 6.932, 15.952], [-4.158, 12.032, 15.94], [-3.119, 8.68, 15.946], [0.06, 4.7, 17.443], [-7.186, 5.754, 17.526], [-4.093, 6.777, 17.728], [-3.048, 3.679, 17.499], [2.169, 8.854, 17.684], [-5.129, 9.884, 17.516], [-1.957, 10.924, 17.418], [-0.982, 7.815, 17.525], [-1.975, 5.72, 19.379], [-0.953, 2.639, 19.385], [-6.185, 7.83, 19.437], [-5.132, 4.661, 19.406], [0.06, 9.902, 19.421], [1.104, 6.753, 19.396], [-4.039, 11.949, 19.367], [-3.024, 8.89, 19.396], [0.051, 4.698, 21.479], [-7.217, 5.704, 21.464], [-4.051, 6.769, 21.403], [-3.021, 3.668, 21.457], [2.183, 8.839, 21.428], [-5.1, 9.926, 21.46], [-2.021, 10.937, 21.506], [-0.973, 7.8, 21.459], [-2.013, 5.736, 23.383], [-0.976, 2.618, 23.358], [-6.126, 7.804, 23.116], [-5.076, 4.728, 23.312], [0.108, 9.892, 23.184], [1.099, 6.769, 23.312], [-4.086, 11.98, 23.439], [-3.051, 8.83, 23.348], [0.296, 4.578, 24.907], [-7.097, 5.9, 24.92], [-4.267, 6.856, 24.92], [-3.122, 3.499, 24.999], [2.033, 8.887, 24.933], [-5.225, 9.748, 24.909], [-1.864, 10.903, 24.895], [-0.87, 7.969, 24.935]]}, "structure_relaxed_in_r2scan": {"lattice_angstrom": [[4.156, 8.311, 0.0], [-8.311, 4.156, 0.0], [-3.402, 0.206, 41.752]], "species": ["Zr", "Zr", "Zr", "Zr", "Zr", "Zr", "Zr", "Zr", "As", "As", "As", "As", "Zr", "Zr", "Zr", "Zr", "As", "Zr", "Zr", "In", "In", "In", "Zr", "In", "In", "Zr", "As", "As", "As", "As", "As", "Al", "Al", "Al", "Al", "Al", "As", "As", "As", "As", "As", "In", "In", "In", "In", "In", "As", "As", "As", "As", "As", "Al", "Al", "Al", "Al", "Al", "As", "As", "As", "As", "As", "In", "In", "In", "In", "In", "As", "As", "As", "As", "As", "Al", "Al", "Al", "Al", "Al", "As", "As", "As", "As", "As", "In", "In", "In", "In", "In", "As", "As", "As", "Al", "As", "As", "Al", "Zr", "Zr", "Al", "As", "Zr", "Zr", "Zr", "Al", "As", "As", "As", "As", "Zr", "Zr", "Zr", "Zr", "Zr", "Zr", "Zr", "Zr", "Ag", "Ag", "Ag", "Ag", "Ag", "Ag", "Ag", "Ag", "Ag", "Ag", "Ag", "Ag", "Ag", "Ag", "Ag", "Ag", "Zr", "Zr", "Zr", "Zr", "Zr", "Zr", "Zr", "Zr", "Zr", "Zr", "Zr", "Zr", "Zr", "Zr", "Zr", "Zr", "Ag", "Ag", "Ag", "Ag", "Ag", "Ag", "Ag", "Ag", "Ag", "Ag", "Ag", "Ag", "Ag", "Ag", "Ag", "Ag"], "cartesian_positions_angstrom": [[1.466, 5.503, -15.327], [-4.829, 3.487, -15.164], [0.326, 8.705, -14.931], [-3.758, 10.715, -14.871], [-5.81, 6.486, -14.78], [-1.796, 4.501, -14.812], [-0.678, 1.358, -14.651], [-2.785, 7.573, -14.311], [-0.351, 6.422, -13.481], [-5.121, 8.762, -13.329], [-1.59, 9.974, -13.283], [-3.931, 5.212, -13.0], [0.478, 3.738, -12.788], [2.27, 7.289, -12.76], [-3.002, 2.513, -12.681], [-6.615, 4.28, -12.545], [-0.683, 1.294, -11.93], [-3.444, 9.328, -11.32], [-1.804, 6.024, -11.22], [-0.337, 8.524, -11.211], [-6.221, 6.608, -10.514], [1.558, 5.479, -10.504], [-4.109, 4.362, -10.244], [-1.291, 3.402, -10.093], [-2.43, 11.672, -9.667], [2.51, 8.38, -9.699], [-3.755, 7.049, -9.503], [-3.625, 1.86, -9.039], [-0.186, 6.263, -8.662], [-4.395, 10.491, -8.49], [0.262, 2.066, -8.419], [-4.228, 4.184, -7.469], [-4.105, 8.316, -7.37], [0.014, 0.041, -7.002], [-0.024, 4.23, -7.172], [-0.018, 8.346, -7.356], [-6.154, 4.146, -5.851], [-6.181, 8.302, -5.93], [1.998, 8.321, -5.878], [-2.17, 4.169, -5.927], [-2.069, 8.336, -5.951], [-2.078, 10.389, -4.298], [-6.233, 6.233, -4.298], [2.078, 6.233, -4.298], [-2.078, 2.078, -4.298], [-2.078, 6.233, -4.298], [-4.156, 2.078, -2.695], [-4.156, 6.233, -2.695], [-4.156, 10.389, -2.695], [0.0, 2.078, -2.695], [0.0, 6.233, -2.695], [-4.156, 4.156, -1.348], [-4.156, 8.311, -1.348], [0.0, 0.0, -1.348], [0.0, 4.156, -1.348], [0.0, 8.311, -1.348], [-6.233, 4.156, 0.0], [-6.233, 8.311, 0.0], [2.078, 8.311, 0.0], [-2.078, 4.156, 0.0], [-2.078, 8.311, 0.0], [-2.078, 10.389, 1.603], [-6.233, 6.233, 1.603], [2.078, 6.233, 1.603], [-2.078, 2.078, 1.603], [-2.078, 6.233, 1.603], [-4.156, 2.078, 3.206], [-4.156, 6.233, 3.206], [-4.156, 10.389, 3.206], [0.0, 2.078, 3.206], [0.0, 6.233, 3.206], [-4.156, 4.156, 4.554], [-4.156, 8.311, 4.554], [0.0, 0.0, 4.554], [0.0, 4.156, 4.554], [0.0, 8.311, 4.554], [-6.23, 4.213, 5.847], [-6.217, 8.251, 5.947], [2.089, 8.269, 5.929], [-2.094, 4.019, 5.908], [-2.087, 8.359, 5.874], [-2.081, 6.199, 7.338], [-2.123, 10.487, 7.451], [2.129, 6.177, 7.572], [-6.068, 6.172, 7.626], [-2.111, 1.962, 7.678], [-0.056, 3.122, 9.115], [-0.021, 6.925, 9.047], [-4.312, 2.163, 9.247], [0.09, 0.552, 9.361], [-4.087, 10.382, 9.249], [-3.605, 6.382, 9.581], [-1.31, 5.157, 10.074], [-2.001, 8.576, 10.247], [-6.176, 6.182, 10.577], [-3.613, 4.01, 10.736], [2.284, 8.699, 10.948], [0.813, 6.561, 11.74], [-3.762, 11.754, 11.808], [-0.937, 2.881, 11.773], [0.22, 9.688, 11.948], [1.756, 3.942, 12.425], [-5.4, 4.429, 12.453], [-1.692, 5.614, 12.615], [-3.033, 9.183, 12.594], [-4.145, 6.791, 13.487], [-3.131, 3.56, 13.831], [2.219, 8.783, 13.802], [-0.938, 7.933, 13.896], [-7.233, 5.791, 14.032], [-5.155, 9.868, 14.149], [-1.965, 10.958, 14.388], [0.059, 4.694, 14.495], [-2.195, 5.831, 15.867], [-1.082, 2.5, 15.904], [-5.972, 7.7, 15.935], [-5.002, 4.867, 15.881], [0.193, 9.838, 15.948], [1.115, 6.916, 15.94], [-4.169, 12.024, 15.95], [-3.092, 8.69, 15.939], [0.08, 4.678, 17.504], [-7.199, 5.753, 17.524], [-4.072, 6.772, 17.722], [-3.04, 3.679, 17.535], [2.153, 8.852, 17.659], [-5.14, 9.881, 17.534], [-1.981, 10.936, 17.474], [-0.978, 7.804, 17.543], [-1.968, 5.721, 19.399], [-0.957, 2.619, 19.433], [-6.176, 7.818, 19.445], [-5.136, 4.668, 19.401], [0.073, 9.893, 19.425], [1.107, 6.772, 19.425], [-4.074, 11.964, 19.401], [-3.022, 8.882, 19.409], [0.063, 4.705, 21.512], [-7.212, 5.692, 21.513], [-4.045, 6.757, 21.452], [-3.038, 3.668, 21.469], [2.17, 8.839, 21.484], [-5.102, 9.924, 21.48], [-2.017, 10.938, 21.484], [-0.962, 7.809, 21.478], [-2.003, 5.727, 23.405], [-0.974, 2.613, 23.37], [-6.126, 7.796, 23.176], [-5.096, 4.704, 23.372], [0.083, 9.902, 23.242], [1.106, 6.774, 23.38], [-4.079, 11.968, 23.448], [-3.042, 8.849, 23.359], [0.287, 4.568, 24.983], [-7.113, 5.891, 25.01], [-4.239, 6.853, 24.986], [-3.097, 3.522, 25.034], [2.049, 8.907, 24.982], [-5.198, 9.749, 24.974], [-1.891, 10.902, 24.971], [-0.904, 7.944, 24.978]]}}], "notes_on_the_results": {"why_null": "Values of interface_energy_J_per_m2 and interface_energy_with_no_reservoir_J_per_m2 that aren't known to be sound are left out.", "notes": ["in cells 1 and 2 the two interfaces together are rich in the semiconductor's anions, as the search could choose among a face's endings and add atoms; a real contact with fewer to draw on could have another barrier", "in all of its cells the two crystals have mixed, so the interface isn't abrupt: the barrier there is that of the mixed layer found, and not of the contact's own crystal and face, and the interface energy includes the heat of that reaction, as far as this thin cell and short search let it go", "the search could add or remove atoms at the chemical potentials given, as if from a reservoir", "along (001) this ordered alloy is a stack of pure planes, and the search tried only three of each face's four endings, so which parent compound's layer meets the contact, and a surplus of up to a plane, may come from that limit or from only a slight preference"]}, "run_times": ["structure search with the learned potential PET-MAD, 3 runs (121 to 161 atoms): 388 to 433 s each on 16 vCPUs (Intel Xeon).", "r²SCAN relaxation of a contact's cell in our DFT code (121 atoms): 108 s on 16 vCPUs (AMD EPYC).", "r²SCAN single point of a contact's cell in our DFT code, 2 runs (121 to 161 atoms): 93 to 146 s each on 32 vCPUs (AMD EPYC).", "r²SCAN single point of the bulk semiconductor in our DFT code (4 atoms): 5 s on 16 vCPUs (AMD EPYC).", "r²SCAN single points of the bulk references in our DFT code, 5 runs (1 to 4 atoms): 3 to 26 s each on 8 vCPUs (AMD EPYC, Intel Xeon).", "r²SCAN single points of the bulk references in our DFT code, 2 runs (1 to 2 atoms): 5 to 6 s each on 16 vCPUs (AMD EPYC).", "r²SCAN relaxation of a contact's cell in our DFT code (161 atoms): 113 s on 32 vCPUs (AMD EPYC)."]}